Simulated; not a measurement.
{"formula": "TlCdAsBr6", "space_group": "P312", "property": "band gap", "method": {"name": "HSE06, without phonons or spin–orbit coupling, but for the values that name the coupling", "program": "dft", "known_error": "In our tests on 150 semiconductors to which it gave 1 to 4 eV, HSE06 missed the measured gap by 0.3 eV on average, and was up to about 1 eV too narrow in ionic ones."}, "notes": ["HSE06's band edges were sought on its k-mesh, at points where the ground state's bands lie at or near their edges, and where its own levels pointed to a narrower gap. So a place that symmetry doesn't fix is usually taken from those bands, and is only rough.", "The change that spin–orbit coupling makes to the gap is from HSE06 made self-consistent with it.", "In our tests on five halides of Tl or Pb, HSE06's gap with the coupling was 0.4 to 1.0 eV narrower than the measured one.", "Coordinates of k are in the reciprocal axes of the conventional cell."], "values": {"band_gap_eV": 3.04, "gap_type": "indirect", "valence_top_at": "Γ", "conduction_bottom_at": "near k = (0.33, 0.33, 0.11)", "least_direct_gap_eV": 3.36, "least_direct_gap_at": "Γ", "band_gap_with_spin_orbit_eV": 2.89, "least_direct_gap_with_spin_orbit_eV": 3.26}, "structure": {"cell": {"a": 6.989, "c": 7.033}, "sites": [["Tl", "1a", 0, 0, 0], ["Cd", "1d", "1/3", "2/3", 0.5], ["As", "1f", "2/3", "1/3", 0.5], ["Br", "6l", 0.3754, 0.0117, 0.7234]], "relaxed_in": "r²SCAN+rVV10", "starting_structure": "a calculated one from the Alexandria database"}, "ground_state": {"method": "r²SCAN+rVV10", "program": "dft", "energy_above_hull_meV_per_atom": 61, "band_gap_eV": 2.58, "band_gap_with_spin_orbit_eV": 2.44, "magnetic_order": "none"}, "run_times": {"this_property": ["HSE06 single point with band energies, 2 runs (9 atoms): 28 s (3×3×3 k-mesh, bands at 3 k-points) and 49 s (4×4×4 k-mesh, bands at 5 k-points) on 16 vCPUs (Intel Xeon).", "HSE06+SOC single point with band energies (9 atoms, 3×3×3 k-mesh, bands at 3 k-points): 5.1 min on 16 vCPUs (Intel Xeon).", "Together these used 1.7 vCPU-hours."]}}